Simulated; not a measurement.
{"formula": "Lu2Ru2O7", "space_group": "Fd-3m", "property": "barrier to an ion's migration", "of": {"ion": "O", "charge": -2, "mechanism": "vacancy", "path": "the easiest"}, "method": {"name": "r²SCAN in a supercell, on paths from nudged elastic bands in the learned potential PET-OMat", "program": "The DFT code, with UPET 0.3.1 and ASE 3.30 for the paths", "known_error": "For doubly charged ions in magnets we have compared only two barriers with measurements, and r²SCAN+U was within the measured range for Co in CoO, and 0.4 eV above it for Ni in NiO, where half of that came from a saddle that ended in a higher electronic state."}, "notes": ["The barrier is the least energy, above the lowest form of one isolated vacancy, at which the hops that were found join into an endless path. The energy to make the vacancy, its binding to other defects, and zero-point motion are left out.", "The potential's own figures and the size corrections come from structures that the learned potential PET-OMat relaxed and DFT didn't. The potential was trained on PBE, and has no notion of charge.", "Each energy has its own size correction, for the strain between the defect and its periodic copies, which the potential finds in a cell of 176 atoms. By a sum over point charges, the charge's interaction with its copies makes the barrier too high by about 0.4 eV divided by the static permittivity, which wasn't calculated.", "PET-OMat takes no spins as input, and learned mostly from parallel ones.", "An element's sites are numbered in the order in which the structure lists them.", "The search follows a limited number of forms and hops, and can miss a lower path.", "Fixed settings of the search for hops, unless a run says otherwise: BFGS relaxes the defect's forms to 0.015 eV/Å or for 150 steps, whichever comes first. Each hop is first relaxed halfway along, in up to 5 of the roomiest ways past the atoms in between. Only hops that may bear on a barrier, and a few more, get a band, by one of those ways. Another way gets one only if its middle lies below that band's top, so a lower way can be missed. A band starts with 5 to 9 images between its ends, and has springs of 1 eV/Å² and the improved tangent. FIRE moves it to 0.3 eV/Å or for 25 steps, and then, with its top image climbing and looser limits for the others, to 0.04 eV/Å or for 80 steps. A band that passes a resting place is split there. A top image that hasn't settled is then moved on its own, by BFGS. A hop is given up if its ends relax to other places, if over 0.12 eV/Å is left on its top image, or if an atom jumps over 2.2 Å between images. In a larger cell BFGS relaxes each form and saddle to 0.01 eV/Å or for 110 steps, with a saddle kept from moving along its band. Any band still running 120 minutes into the search is stopped, and so is any relaxation at 180 minutes.", "Fixed settings of DFT's correction of a hop: it takes up to 10 quasi-Newton steps, which start from the potential's force constants and move no atom over 0.2 Å. They end once the next is predicted to change the energy by under 0.02 eV, or 0.06 after the last that is allowed, and that change is added. A saddle whose first forces reach 0.15 eV/Å (rms) is also tested by a step off it, if any step is left.", "The remaining notes are on the crystal's structure and ground state.", "r²SCAN can choose the wrong magnetic order, or give one to a crystal that really has none."], "caution": "The crystal's structure or ground state is in some doubt; see the notes after the results.", "structure": {"origin_choice": 2, "cell": {"a": 10.051}, "sites": [["Lu", "16c", 0, 0, 0], ["Ru", "16d", 0.5, 0.5, 0.5], ["O", "8a", 0.125, 0.125, 0.125], ["O", "48f", 0.4111, 0.125, 0.125]], "relaxed_in": "r²SCAN", "starting_structure": "a calculated one from the Materials Project"}, "values": {"barrier_eV": 0.74, "path_crosses_the_crystal": "in all three directions", "hops_calculated_in_DFT": [{"between": "O2 and O2", "length_Å": 2.56, "saddle_above_the_lowest_form_eV": 0.74}], "neighbours_of_the_moving_ion": {"at_the_limiting_saddle": "1 Ru at 1.80 Å and 1 Lu at 2.13 Å", "nearest_other_atom_there": "O at 2.65 Å", "nearest_Ru_there_had_they_not_moved": "1.71 Å", "nearest_Ru_when_it_is_on_its_lattice_site": "2 at 1.99 Å"}, "size_correction_in_the_barrier_eV": -0.04, "by_the_learned_potential_alone": {"barrier_eV": 0.77, "energies_along_the_limiting_hop_without_size_correction_eV": [0.0, 0.19, 0.62, 0.81, 0.69, 0.26, 0.01], "limiting_hop_bows_by_Å": 0.1}}, "ground_state": {"method": "r²SCAN", "program": "dft", "energy_above_hull_meV_per_atom": 0, "magnetic_order": "antiferromagnetic", "kind_of_order_is_decided_in_this_method": false}, "notes_on_the_results": {"notes": ["The supercell has 88 atoms and repeats every 10.1 Å, with the crystal's lattice held. The vacancy is made by removing O²⁻, against a uniform background charge, so no polaron goes with it. The crystal's gap is too narrow to tell whether the vacancy keeps that charge, or passes some of it to the bands.", "As the potential relaxes it, without DFT, the vacancy is lowest at O2. It is 1.69 eV higher at O1.", "The supercell's net moment is 0.1 μB with the vacancy at rest, and 0.0 at the saddle. Each was started from one pattern of spins, and other states of the spins or orbitals, which weren't searched, could shift the barrier.", "On the potential's vacancy and saddle, r²SCAN found forces of 0.28 eV/Å (rms). Relaxing them in r²SCAN moved atoms by up to 0.06 Å. That took 2 steps for the vacancy and 2 steps for the saddle.", "Of 4 candidate hops, the potential has a finished band for 2. With no correction for the cell's size, it has the limiting hop's top at 0.81 eV. The lowest hop that this calculation left to the potential is one from O2 to O2, of 3.04 Å along ⟨110⟩, with its top at 0.62 eV. Those with no finished band include one from O2 to O1, of 2.88 Å along ⟨100⟩, whose roughly relaxed middle lies at 2.40 eV.", "In the supercell the potential has 0.81 eV for the saddle that limits its own easiest path, and on the same structures, with no atom moved, a second potential, MACE-MPA-0, has 0.87 eV.", "The remaining notes are on the crystal's structure and ground state.", "The magnetic order is undecided, since the states that were compared may fill their orbitals differently.", "In its magnetic order, a distortion shifts atoms by up to 0.02 Å, which is averaged out in the structure that is given.", "Without a U, the gap in r²SCAN of a compound with moments on an open d shell can be several times too narrow.", "The ground state leaves out spin–orbit coupling, which is strong on Ru, and can change or remove the moments, and with them the order and any gap."]}, "run_times": {"this_property": ["The learned potential PET-OMat, relaxations and nudged elastic bands for a vacancy's hops, then single points of the smaller cell in MACE-MPA-0 (87 atoms, at least 2 paths, minima and saddles relaxed again with 175 atoms): 4.2 min on 16 vCPUs (AMD EPYC).", "The learned potential PET-OMat, finite-difference Hessian to precondition DFT's steps, 2 runs (87 atoms): 58 to 80 s each on 4 vCPUs (AMD EPYC).", "r²SCAN single point, 7 runs (87 atoms, 4 k-points, spin-polarised, charged cell): 28 to 59 s each on 16 vCPUs (AMD EPYC), summing to 5.3 min.", "Together these used 2.7 vCPU-hours."]}}